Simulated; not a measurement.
{"formula": "Mn3Pt", "space_group": "I4/mmm", "property": "optical response and colour of a metal", "method": {"name": "r²SCAN", "program": "dft", "known_error": "In our tests on 21 metals, its reflectance near 633 nm missed the measured one by 4 percentage points in the median, but by 19 to 28 in copper, TiN and AuAl₂, and in an earlier test by 38 in VN."}, "notes": ["The spectrum is that of independent particles, without local fields or spin–orbit coupling. The free electrons' damping isn't calculated, but taken as 0.1 eV. The transitions between bands are smeared by 0.1 eV, and their lifetimes, which would smooth peaks and dips, are left out.", "A reflectance is a flat surface's at normal incidence, and the colour is that of its mirror reflection in daylight. They and ε are means over polarisations. The film is free-standing and has that mean ε, and the sunlight is AM1.5G. The sphere is far smaller than the wavelength, and a value for a range is a mean over photon energy. The dip is the lowest clear local minimum from 390 to 750 nm, and its place is only rough.", "These are the figures of the magnetic order that is given, and can change much with that order. The plasma energy and colour can be far off if the moments are false. Its magnetic order, with its orbitals, has less symmetry than the structure, and so adds to any difference between polarisations. Domains, or warmth, would average that part out.", "The lowest plasmon is taken as the first energy at which ε₁ rises through zero with an ε₂ under 2, or under 5 if that zero is sharp. The strongest peak of energy loss can lie far higher. Over 8 eV ε₁ often grazes zero, so the plasmon can be many eV wide, and another zero could have counted. Its energy hasn't been tested against measurement.", "The remaining notes are on the crystal's structure and ground state.", "r²SCAN can give a metal moments that are too large, or that the real one lacks, and can choose the wrong order.", "r²SCAN's large moments on Mn made several metals' volumes over 5% too large in our tests."], "caution": "The crystal's structure or ground state is in some doubt; see the notes after the results.", "structure": {"cell": {"a": 3.914, "c": 7.632}, "sites": [["Mn", "2a", 0, 0, 0], ["Mn", "4d", 0, 0.5, 0.25], ["Pt", "2b", 0, 0, 0.5]], "relaxed_in": "r²SCAN", "starting_structure": "a calculated one from the Alexandria database"}, "values": {"unscreened_plasma_energy_of_free_electrons_eV": 3.41, "polarisation_of_plasmon_and_onset": "across c", "lowest_plasmon_eV": 10.91, "interband_onset_eV": null, "reflectance_percent": {"450 nm": 48, "550 nm": 48, "633 nm": 48, "650 nm": 48}, "permittivity_at_633_nm": {"ε1": 7.0, "ε2": 18}, "dip_in_reflectance": {"wavelength_nm": 390, "reflectance_percent": 46}, "interband_ε2": {"0.5 eV": 57, "0.75 eV": 33, "1 eV": 26, "1.25 eV": 22, "1.5 eV": 20, "2 eV": 17, "3 eV": 16, "5 eV": 7.8}, "colour_CIELAB": {"L*": 75, "a*": -1, "b*": 0, "C*": 1}, "sunlight_absorbed_by_an_opaque_piece_percent": 48, "daylight_through_a_10_nm_film_percent": 24, "width_of_hyperbolic_range_eV": null, "absorption_of_a_small_sphere_in_water_um2_per_um3": {"400 to 700 nm": 12, "700 to 1350 nm": 5.6}, "mean_interband_ε2_from_800_to_2500_nm": 29}, "ground_state": {"method": "r²SCAN", "program": "dft", "energy_above_hull_meV_per_atom": 0, "magnetic_order": "antiferromagnetic"}, "notes_on_the_results": {"notes": ["The free electrons' plasma energy is 3.41 eV (3.7 across c and 2.8 along c). The plasmon is given for light polarised across c, where the crystal conducts best. That polarisation's ε₁ first rises through zero at 0.85 eV, but with an ε₂ of 28 that is too damped to count as a plasmon. The lowest zero that is sharp, or has little loss, is the plasmon at 10.91 eV.", "For light polarised across c, the ε₂ of the transitions between bands is already over 1 at 0.3 eV, the lowest energy that is looked at, so no onset is given. A clear window, in which it stays under 1 just above the plasmon, is looked for only where the plasmon lies under 5 eV.", "At 633 nm, depending on the polarisation, it reflects 48% across c and 45% along c, a contrast of 4 points by the unrounded values.", "The absorption of a small sphere of it in water has no strong, clear peak between 0.5 and 5 eV, but rises to 67 μm² per μm³ by 5 eV. The sphere's plasmon needs ε₁ near −3.5 and a small ε₂.", "From 0.31 eV to 1.56 eV, ε₁ is negative for one polarisation and positive for another, and that is the widest of several such stretches. But to count as hyperbolic it has to be larger in size than ε₂ in both, and no such range is 0.05 eV wide. Within that stretch it comes nearest at 0.76 eV, where ε is −4.1 + 30i across c and −13 + 47i along c.", "The order of its spins splits polarisations that the structure makes alike, so its contrast between polarisations and any hyperbolic range may owe something to that order, and aren't given as values.", "The remaining notes are on the crystal's structure and ground state.", "A non-collinear magnetic order, of which none was calculated, is likely to be lower.", "In its magnetic order, a distortion strains the crystal by up to 2.6% and shifts atoms by up to 0.05 Å, which is averaged out in the structure that is given."]}, "run_times": {"this_property": ["r²SCAN single point with independent-particle optics (8 atoms, 810 k-points, 77 empty bands, spin-polarised): 37 min on 16 vCPUs (AMD EPYC)."]}}